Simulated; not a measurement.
{"formula": "Sr6TiO8", "space_group": "Fm-3m", "property": "point defect", "of": {"defect": "Ti on Sr's site"}, "method": {"name": "r²SCAN supercell at one k-point, searched from several starting structures in PBEsol, relaxed in VASP, given its energies by single points in our DFT code, corrected for its size, and set against HSE06's band edges", "program": "VASP 6.6.1 for the supercells' structures, with our DFT code for their energies, our DFT code for the band edges and the permittivity, and pydefect 0.10.1 for the correction", "known_error": "This sort of defect wasn't checked systematically, but donors' levels deeper than 0.1 eV were 0.4 eV from measured ones on average, and anion vacancies' 0.6 eV; formation energies were 0.5 eV off for Schottky and Frenkel pairs, nearly all in halides, and a like calculation of neutral oxygen vacancies was 0.8 eV off. All those tests but the oxygen vacancies' had VASP's energies for the supercells, and not our DFT code's. The cells weren't relaxed again in our DFT code, which would usually change the energies only slightly. A capture's relaxation and emission peak are more sensitive to that."}, "notes": ["Each charge's spin was chosen at a k-point that splits degenerate levels, and in PBEsol unless another came close there, so a higher one may be the true one. Only the nearest neighbours are listed, so longer bonds may be left out. In such a compound of Ti, HSE06's gap may be too wide as well as too narrow, and the levels' depths err with it. The edges' error also passes into the formation energies of charged states, and of those with a shallow or localised carrier.", "The remaining notes are on the crystal's structure and ground state.", "In a wide-gap oxide of Ti, V, Nb, Ta, Mo or W, the gap in r²SCAN is typically 0 to 15% below the measured edge of absorption, by our tests."], "caution": "Some of these results are doubtful; see the notes after them.", "structure": {"cell": {"a": 10.024}, "sites": [["Sr", "24d", 0, 0.25, 0.25], ["Ti", "4a", 0, 0, 0], ["O", "8c", 0.25, 0.25, 0.25], ["O", "24e", 0.203, 0, 0]], "relaxed_in": "r²SCAN", "starting_structure": "a guess, made by putting other elements into a structure that a learned potential had relaxed, and scaling its cell"}, "values": {"host_band_gap_eV": 4.75, "stable_charges": [2, 1, 0], "further_charges_may_be_stable": true, "transition_levels": [{"charges": "+2/+1", "above_valence_band_eV": 3.85, "below_conduction_band_eV": 0.89}, {"charges": "+1/0", "above_valence_band_eV": 4.25, "below_conduction_band_eV": 0.5}], "formation_energy_with_fermi_level_at_valence_band_top_eV": {"+2": -6.17, "+1": -2.32, "0": 1.93}, "formation_energy_with_fermi_level_in_mid_gap_eV": -1.43, "growth_for_these_energies": {"favours_the_defect": "most", "chemical_potentials_from_elements_at_0_K_eV": {"Ti": -0.14, "Sr": -0.26}, "in_equilibrium_with": ["the phases into which the crystal would decompose, in its place", "solid SrO from the Materials Project", "solid Sr₂TiO₄ from the Materials Project", "solid Ti₃O from the Materials Project"]}, "opposite_growth": {"chemical_potentials_from_elements_at_0_K_eV": {"Ti": -9.32, "Sr": -4.85}, "in_equilibrium_with": ["the phases into which the crystal would decompose, in its place", "O₂ gas at 1000 K and 1 bar", "solid SrO from the Materials Project", "solid Sr₂TiO₄ from the Materials Project"], "adds_to_formation_energy_eV": 4.59}, "unpaired_electrons": {"+2": 0, "+1": 1, "0": 2}, "capture_of_a_carrier": {"charge_before": 1, "captures": "hole", "zero_phonon_line_eV": 3.85, "relaxation_energy_eV": 1.2, "mean_phonon_energy_meV": 60, "huang_rhys_factor": 19.9, "classical_barrier_to_nonradiative_capture_eV": 1.47, "emission_peak_if_radiative_eV": 2.65, "emission_width_at_300_K_eV": 0.7}}, "ground_state": {"method": "r²SCAN", "program": "our DFT code", "energy_above_hull_meV_per_atom": 74, "magnetic_order": "none"}, "notes_on_the_results": {"notes": ["Charges from +2 to 0 were calculated, in a supercell of 60 atoms whose images lie 10.0 Å apart. There, at one mean-value k-point, away from Γ, VASP relaxed 14 defect structures with PBEsol, and then, with r²SCAN, the best at each charge that the defect held. A relaxation stops, often at its first step in the second functional, once it is predicted to gain under 4 meV more in the first or 8 meV in the second, and that gain is counted. One that runs out of steps may have up to 50 meV left. The size correction (after Kumagai and Oba) uses a static permittivity of 21.", "Aligned by the mean electrostatic potential, HSE06's valence-band top lies 0.73 eV below r²SCAN's, and its conduction-band bottom 0.30 eV above r²SCAN's, whose gap is 3.71 eV with the supercell's settings. Unless it is said below, a deep level stays put while those edges move, so its depth changes by that edge's shift.", "The formation energies and levels are from single points in our DFT code with r²SCAN, at the same k-point, on the structures that VASP relaxed: the perfect cell's and the defect's at charges of +2, +1 and 0. The elements' energies are our DFT code's too, as the chemical potentials are. The structures, the spins, the orbitals that decide which states count and the relaxation that follows a capture are VASP's. So are r²SCAN's own gap and band edges above, and the energy by which the perfect crystal traps a carrier, which therefore compares only roughly with the energies here.", "At a charge of +2, it has 4 O at 1.81 to 1.96 Å, where Sr had 6 O at 2.51 to 2.55 Å (of which 2 O are now 3.15 Å away), and lies 0.6 Å off the site, and 4 O atoms have moved 0.6 to 0.7 Å off their sites. At a charge of +1, with one unpaired electron and 87% of the atoms' spin on one Ti, it has 4 O at 1.91 to 2.13 Å, where Sr had 6 O at 2.51 to 2.55 Å (of which 2 O are now 3.10 Å away), and lies 0.5 Å off the site. At a charge of 0, with two unpaired electrons and 89% of the atoms' spin on two Ti, it has 4 O at 1.90 to 2.11 Å, where Sr had 6 O at 2.51 to 2.55 Å (of which 2 O are now 2.74 to 3.15 Å away), and lies 0.4 Å off the site, and one O atom has moved 0.9 Å towards the defect's site.", "These energies put the crystal 74 meV per atom above its competing phases of other formulas, so it is taken as level with them, which narrows the chemical potentials' range or fixes them.", "At a charge of +1 the defect can capture a hole from the valence-band top, which frees 3.85 eV. The atoms then move, by 2.4 amu^½ Å in mass-weighted distance, and give 1.20 eV to phonons, so the emission peaks at 2.65 eV. Of that relaxation, 0.42 eV is the correction for the cell's size, mostly for the ions' polarisation beyond it. The motion and its forces are only those within the cell. By the forces that set off that motion, the phonons' mean energy is 60 meV, and so the Huang–Rhys factor is 20. That makes the band 0.63 eV wide at half its height in the cold, and 0.70 eV at 300 K. The two states' parabolas cross 1.5 eV up, which is the classical barrier to capture without light. Any error in HSE06's gap passes into these energies. Stiff modes rule the phonons' mean energy, so the Huang–Rhys factor is a lower bound. This isn't the light of a transition within Ti's own d or f shells, which wasn't calculated. The hole is taken from its band's edge, though by this method it first traps itself in this crystal, by 0.67 eV, which would lower the zero-phonon line by as much. In our tests in GaN, this method's emission peaks were 0.15 to 0.9 eV too low.", "Where Ti has a partly filled d or f shell, its levels are less sure, since r²SCAN misplaces such a shell. No run was made at a negative charge, since the search stops where PBEsol shows no level of the defect's own for more electrons, so such a state isn't ruled out.", "O₂ is taken as no richer than at 1000 K and 1 bar, and all else is at 0 K. With the Fermi level less than 3.09 eV above the valence-band top its energy is below zero, so it would form until it had pushed the Fermi level back. No growth is in equilibrium with so unstable a crystal. Its own atoms' chemical potentials are on average 0.07 eV higher than those that are used, and one element's may be many times that, which would shift the formation energies, but not the levels."]}, "run_times": {"this_property": ["Our DFT code, r²SCAN single point (15 atoms, 4×4×4 k-mesh): 6 s on 4 vCPUs (AMD EPYC).", "Our DFT code, HSE06 single point with band energies (15 atoms, 3×3×3 k-mesh, bands at 1 k-point): 20 s on 16 vCPUs (AMD EPYC).", "Our DFT code, r²SCAN single point with band energies (15 atoms, 4×4×4 k-mesh, bands at 4 k-points): 7 s on 4 vCPUs (AMD EPYC).", "Our DFT code, r²SCAN DFPT Γ-point phonons, permittivity and Born charges with their ground state (15 atoms, 4×4×4 k-mesh, further k-points of its own for the field's response): 46 s on 16 vCPUs (AMD EPYC).", "pydefect, finite-size charge corrections, 11 runs: 2 to 3 s each on 4 vCPUs (AMD EPYC), summing to 26 s.", "Our DFT code, r²SCAN single point, 4 runs (60 atoms, 1 k-point): from 22 s to 1.7 min (spin-polarised, charged cell) on 4 vCPUs (Intel Xeon), summing to 4.3 min.", "Its runs, timed or not, include those on the perfect crystal, and any on an element, but not those behind its hull of competing phases."]}}